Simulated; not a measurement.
{"formula": "Pu2Cl2F3", "space_group": "C2/m", "property": "altermagnetism and spin splitting", "method": {"name": "r²SCAN+U (U = 1 eV on Pu)", "program": "dft", "known_error": "Its classing of a given order agreed with a second analysis for all 137 antiferromagnets in our tests, so it is as sure as the calculated order and structure."}, "notes": ["In the calculated order, spins are parallel out to 3.39 Å, and opposed in all of the Pu–Pu pairs at 3.93 Å and in half at 4.06 Å. The real crystal's pattern can be another.", "The values leave out spin–orbit coupling.", "The remaining notes are on the crystal's structure and ground state.", "The moments on plutonium are the spins alone, without the orbital moment, which opposes the spin and is usually as large or larger. The real moments on plutonium, and their order, may be quite different, or they may vanish. With five 5f electrons plutonium's real moment is about 1 μB at most, and with six it is zero, so a larger spin here doesn't mean a larger real moment.", "With spin–orbit coupling a gap in r²SCAN+U is usually too narrow, so it needn't be nearer the real one than the gap without.", "r²SCAN+U can choose the wrong magnetic order, or give one to a crystal that really has none."], "caution": "The crystal's structure or ground state is in some doubt; see the notes after the results.", "values": {"is_altermagnet": false, "largest_spin_moment_within_a_sphere_μB": 4.79}, "structure": {"cell": {"a": 10.34, "b": 3.928, "c": 7.016, "beta": 114.32}, "sites": [["Pu", "4i", 0.3503, 0, 0.7755], ["Cl", "4i", 0.3619, 0, 0.2073], ["F", "2a", 0, 0, 0], ["F", "4i", 0.158, 0, 0.4312]], "relaxed_in": "r²SCAN+U (U = 1 eV on Pu)", "starting_structure": "a calculated one from the Alexandria database"}, "ground_state": {"method": "r²SCAN+U", "program": "dft", "energy_above_hull_meV_per_atom": 19, "magnetic_order": "antiferromagnetic"}, "notes_on_the_results": {"notes": ["It isn't an altermagnet, since a translation takes one spin's atoms to the other's, which makes the two spins' bands the same at every k-point. None of the orders that were searched is one.", "The remaining notes are on the crystal's structure and ground state.", "The ground state's band edges weren't searched for again with spin–orbit coupling, so its gap with that may be too wide."]}}